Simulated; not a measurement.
{"formula": "La2IrCuSn4", "space_group": "Amm2", "property": "Bader charges", "method": {"name": "r²SCAN, with Bader's analysis of the density", "program": "our DFT code", "known_error": "In our tests on over 100 crystals, our DFT code's and VASP's mean charges of an element differed by 0.01 e in the median, and by about 0.3 e at most, in perchlorates, where our DFT code's match a calculation with all the electrons."}, "notes": ["Sites are numbered by element in the order of the structure's list, and are given only where an element's atoms differ by 0.05 e or more.", "A Bader charge is not an oxidation state: in a salt it's usually smaller, and in an alloy it also counts how the atoms share the space.", "Our own script averages the atoms' charges, and gives any maximum of the density on a bond between two like atoms of a non-metal or metalloid to those atoms.", "Electrons between the atoms, as in an electride, count as an atom's unless the density has a maximum there.", "The values leave out spin–orbit coupling."], "structure": {"cell": {"a": 4.657, "b": 4.545, "c": 18.753}, "sites": [["La", "2a", 0, 0, 0], ["La", "2b", 0.5, 0, 0.2237], ["Ir", "2a", 0, 0, 0.7963], ["Cu", "2b", 0.5, 0, 0.4398], ["Sn", "2a", 0, 0, 0.3678], ["Sn", "2a", 0, 0, 0.6594], ["Sn", "2b", 0.5, 0, 0.5732], ["Sn", "2b", 0.5, 0, 0.8648]], "relaxed_in": "r²SCAN", "starting_structure": "a calculated one from the Open Quantum Materials Database"}, "values": {"mean_charges_e": {"La": 1.52, "Ir": -1.52, "Cu": -0.51, "Sn": -0.25}, "charges_of_unlike_sites_e": {"La1": 1.48, "La2": 1.56, "Sn1": 0.11, "Sn2": -0.46, "Sn3": -0.74, "Sn4": 0.08}, "mean_basin_volumes_Å3": {"La": 24.3, "Ir": 25.9, "Cu": 17.3, "Sn": 26.7}}, "ground_state": {"method": "r²SCAN", "program": "our DFT code", "energy_above_hull_meV_per_atom": 9, "magnetic_order": "none"}, "run_times": {"this_property": ["Our DFT code, r²SCAN single point with Bader charges (8 atoms, 540 k-points): 77 s on 4 vCPUs (AMD EPYC)."]}}